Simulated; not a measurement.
{"formula": "LiSrAlF6", "space_group": "P-31c", "property": "lattice thermal conductivity", "of": {"temperature_K": 300}, "method": {"name": "the phonons' Boltzmann equation with three-phonon, four-phonon and isotope scattering, and wave-like tunnelling between branches, on forces from r²SCAN", "program": "The DFT code, phono3py 4.13 and FourPhonon 1.3, with our own scripts for the force constants", "known_error": "In our test of r²SCAN near 300 K on 7 crystals with such strongly damped phonons, it was typically a factor of 1.4 from the measured value, and mostly too low."}, "notes": ["The crystal is taken as perfectly ordered, and any mixing of its elements on one kind of site, as in a solid solution, would usually lower the conductivity, and greatly if their masses differ widely.", "The conductivity is a mean over directions, for the perfect lattice as it is at 0 K, whether or not that survives to this temperature.", "The force constants were fitted to the forces in 78 randomly displaced supercells, with Born charges found by perturbation theory with r²SCAN.", "The strongest bonds set the cubic forces' share, which says little of a loosely held atom.", "The carriers' medians are weighted by the heat that each mode carries, and that of the free path needn't be the product of the other two. These medians follow whichever modes still carry the heat, so more scattering can raise them.", "Branches are counted from the lowest at each wavevector.", "The phonons' mesh has 405 wavevectors, and a listed mode's share of the heat is that of all its equivalent wavevectors together. The modes nearest Γ also stand for the longer waves that the mesh misses, so their shares, and those of the lowest frequencies, depend on the mesh.", "Tunnelling between branches is in the conductivity, and is left out of the shares of the heat and of the medians.", "Wavevectors q are in the reciprocal axes of the conventional cell.", "The remaining notes are on the crystal's structure and ground state.", "The gap of a halide in r²SCAN is typically 25 to 35% too narrow, by our tests."], "caution": "Some of these results are doubtful; see the notes after them.", "structure": {"cell": {"a": 5.06, "c": 10.295}, "sites": [["Li", "2c", "1/3", "2/3", 0.25], ["Sr", "2b", 0, 0, 0], ["Al", "2d", "2/3", "1/3", 0.25], ["F", "12i", 0.029, 0.3862, 0.6491]], "relaxed_in": "r²SCAN", "starting_structure": "a calculated one from the Materials Project"}, "values": {"conductivity_W_per_m_K": 2.4, "conductivity_by_axis_W_per_m_K": {"a": 2.3, "b": 2.3, "c": 2.5}, "isotopically_pure_conductivity_W_per_m_K": 2.4, "conductivity_in_100_nm_grains_W_per_m_K": 2.0, "conductivity_by_axis_within_one_100_nm_grain_W_per_m_K": {"a": 1.9, "b": 1.9, "c": 2.1}, "frequency_below_which_heat_is_carried_in_100_nm_grains_cm-1": {"50%": 60, "90%": 159}, "percent_of_heat_by_the_lowest_three_branches_in_100_nm_grains": 64, "lattice_thermal_diffusivity_mm2_per_s": 0.9, "isochoric_heat_capacity_MJ_per_m3_K": 2.65, "heat_carriers": {"median_free_path_nm": 16, "median_speed_km_per_s": 3.5, "median_lifetime_ps": 4.5, "percent_of_heat_capacity_that_carries_half_the_heat": 0.48}, "frequency_below_which_heat_is_carried_cm-1": {"50%": 49, "90%": 130}, "percent_of_heat_by_frequency_cm-1": {"0 to 25": 4, "25 to 50": 47, "50 to 75": 22, "75 to 100": 11, "100 to 125": 5, "125 to 150": 2, "150 to 175": 2, "175 to 200": 1, "200 to 225": 0, "225 to 250": 1, "over 250": 5}, "percent_of_heat_by_branch": {"1": 19, "2": 31, "3": 21, "4": 5, "5": 5, "6": 2, "7 to 54": 18}, "modes_that_carry_the_most_heat": [{"branch": 2, "at": "q = (1/9, 0, 1/5)", "equivalent_wavevectors": 12, "frequency_cm-1": 32, "speed_km_per_s": 4.3, "lifetime_ps": 13, "percent_of_heat": 10.8}, {"branch": 1, "at": "q = (1/9, 0, 1/5)", "equivalent_wavevectors": 12, "frequency_cm-1": 29, "speed_km_per_s": 3.5, "lifetime_ps": 14, "percent_of_heat": 7.6}, {"branch": 3, "at": "q = (1/9, 0, 0)", "equivalent_wavevectors": 6, "frequency_cm-1": 46, "speed_km_per_s": 5.2, "lifetime_ps": 9.5, "percent_of_heat": 7.3}, {"branch": 2, "at": "q = (1/9, 0, 0)", "equivalent_wavevectors": 6, "frequency_cm-1": 35, "speed_km_per_s": 4.0, "lifetime_ps": 16, "percent_of_heat": 6.9}, {"branch": 3, "at": "q = (1/9, 0, 1/5)", "equivalent_wavevectors": 12, "frequency_cm-1": 61, "speed_km_per_s": 5.2, "lifetime_ps": 4.5, "percent_of_heat": 5.4}, {"branch": 3, "at": "q = (0, 0, 1/5)", "equivalent_wavevectors": 2, "frequency_cm-1": 35, "speed_km_per_s": 5.3, "lifetime_ps": 18, "percent_of_heat": 3.5}, {"branch": 2, "at": "q = (1/9, 1/9, 0)", "equivalent_wavevectors": 6, "frequency_cm-1": 44, "speed_km_per_s": 3.5, "lifetime_ps": 7.9, "percent_of_heat": 1.9}, {"branch": 1, "at": "q = (0, 0, 1/5)", "equivalent_wavevectors": 2, "frequency_cm-1": 23, "speed_km_per_s": 3.5, "lifetime_ps": 18, "percent_of_heat": 1.6}], "heat_capacity_weighted_anharmonic_linewidth_percent_of_frequency": 6.2, "cubic_forces_at_classical_thermal_displacements_percent_of_harmonic": 18, "four_phonon_percent_of_heat_carrying_phonons_scattering": 12, "tunnelling_percent_of_conductivity": 22}, "measured": ["Measured: thermal conductivity 3.3 W/(m K) (trigonal, 300 K).", "Measured: thermal conductivity 3.1 W/(m K) (single crystal, along c).", "Measured: thermal conductivity 3.1 W/(m K) (colquiriite, single crystal, along c, undoped)."], "ground_state": {"method": "r²SCAN", "program": "dft", "energy_above_hull_meV_per_atom": 0, "magnetic_order": "none"}, "notes_on_the_results": {"notes": ["The conductivity would be 12% higher without four-phonon scattering, and unchanged in the relaxation-time approximation.", "Our own correction for the longest sound waves, which phono3py's mesh samples poorly, gives 14% of the conductivity.", "The grains' walls are taken to scatter every phonon. The conductivity in grains includes 0.52 W/(m K) of tunnelling, which was calculated again with the walls' scattering added to the modes' widths. The values by axis within one grain include tunnelling.", "Tunnelling isn't calculated again for the mean values without four-phonon scattering and with one isotope of each element, but is held at 0.52 W/(m K).", "By the fitted force constants, the lowest optical mode at Γ is 82 cm⁻¹, moving the atoms mostly perpendicular to c, with 83% of its kinetic energy on F and 14% on Al; and the lowest mode of the waves that double the cell, at M, is 24 cm⁻¹, moving the atoms mostly perpendicular to c, with 49% of its kinetic energy on F and 44% on Sr. Under 40 cm⁻¹ the fit can be off by tens of cm⁻¹, and can hide a weak instability. A mode can be low because its atoms are heavy, so these shares needn't show which atom is held most loosely.", "At 300 K its phonons are strongly damped. Heat then also shifts their frequencies, which is left out, and can change the value by a third or more.", "A separate calculation of its harmonic spectrum, by frozen waves, found no imaginary mode at its own wavevectors."]}, "run_times": {"this_property": ["Drawing of randomly displaced supercells: 1 s on 4 vCPUs (AMD EPYC).", "r²SCAN single point, 76 runs: from 7 s (90 atoms, 3 k-points) to 29 s (90 atoms, 6 k-points) on 16 vCPUs (Intel Xeon), summing to 19 min.", "r²SCAN single point, 6 runs (54 atoms, 6 k-points): 32 to 34 s each on 4 vCPUs (Intel Xeon), summing to 3.3 min.", "r²SCAN DFPT permittivity and Born charges with their ground state (18 atoms, 48 k-points, further k-points of its own for the field's response): 13 s on 16 vCPUs (Intel Xeon).", "phono3py and FourPhonon, phonon Boltzmann transport with three-phonon scattering and randomly sampled four-phonon processes, after a fit of force constants to given forces (18 atoms, 405 three-phonon q-points): 4.2 min on 16 vCPUs (AMD EPYC).", "Together these used 6.4 vCPU-hours."]}}